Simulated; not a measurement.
{"series": "A molecule parts over two of the surface's atoms (the etchant: HF; the proton's relay: none; the surface: bare tetragonal SrTiO₃(001), TiO₂-ended; the atoms to which its halves are drawn: Ti and O; the earlier steps' gas: HF)", "what_changes": "the number of earlier steps on that atom", "about": "These values are gathered from the members' own records, and the series may have further members that aren't given here. A pair of members is compared in the methods that have both. The methods disagree on it if two put it in opposite orders, each by more than any stated margin, and it's otherwise too close to tell if one is within that margin. Signs are counted likewise. A percentage is null where the mean size is within the margin. Agreement between methods doesn't show that they're right.", "quantities": [{"quantity": "the largest rise on the whole way from the reactants to the products, any desorption included, in eV", "methods_and_checks": ["Plane-wave PAW DFT on slabs in the DFT code, with no zero-point terms. A learned potential proposed the structures, r²SCAN+rVV10 converged them, and any other method is a single point on those. This sort of step hasn't been checked against measurements. Where 17 saddles from the same search were set against experiments, mostly for small molecules on silicon and metals, r²SCAN+rVV10's energy from the gas was off by 0.38 eV on average (70% of their mean size), and too low in 16. RPBE has no dispersion term, so can put a state that dispersion binds, as it does a large adsorbed molecule, far too high. The methods' agreement is therefore also counted without it."], "members": [{"member": "0", "note": "No saddle was found. Its own record lists a doubt.", "r²SCAN+rVV10": 0.0}, {"member": "1", "note": "Its own record lists a doubt. Its path also pulls a cation from its site. Its path leads to *TiF–F + H (on 1 O), in a form 0.52 eV above the lowest product found in r²SCAN+rVV10. The barrier to that one wasn't calculated.", "r²SCAN+rVV10": 1.05, "HSE06-D3(BJ)": 1.1, "rev-vdW-DF2": 0.96, "RPBE": 0.77, "ωB97M-V": 1.18}, {"member": "2", "note": "The reacting atom loses a halogen on the way, so the path doesn't end in the named product. It counts from a form of the surface 0.51 eV below the prepared one."}, {"member": "3", "note": "The reacting atom loses a halogen on the way, so the path doesn't end in the named product. In its path's product the new halogen lies nearer to a second cation, Ti87."}]}, {"quantity": "the reaction energy, in eV", "methods_and_checks": ["Plane-wave PAW DFT on slabs in the DFT code, with no zero-point terms. A learned potential proposed the structures, r²SCAN+rVV10 converged them, and any other method is a single point on those. This sort of step hasn't been checked against measurements. Where 17 saddles from the same search were set against experiments, mostly for small molecules on silicon and metals, r²SCAN+rVV10's energy from the gas was off by 0.38 eV on average (70% of their mean size), and too low in 16. RPBE has no dispersion term, so can put a state that dispersion binds, as it does a large adsorbed molecule, far too high. The methods' agreement is therefore also counted without it."], "members": [{"member": "0", "note": "Its own record lists a doubt. Its path ends as F (on 1 Ti) + H (on 1 O).", "r²SCAN+rVV10": -2.02, "HSE06-D3(BJ)": -1.97, "rev-vdW-DF2": -1.81, "RPBE": -1.54, "ωB97M-V": -2.07}, {"member": "1", "note": "Its own record lists a doubt. Its path also pulls a cation from its site. Its path ends as *TiF–F + H (on 1 O). It's to the lowest product found, which is at another bond or site than the path. The path's own is -0.80 eV in r²SCAN+rVV10. The lowest product also has Ti81–O94, Ti81–O102 and Ti82–F105 formed, and Sr65–O89, Sr69–O89, O77–Ti81, Ti81–O93 and Ti81–O101 parted, which its energy includes. The lowest product found is another form of *TiF–F + H (on 1 O).", "r²SCAN+rVV10": -1.32, "HSE06-D3(BJ)": -1.22, "rev-vdW-DF2": -1.19, "RPBE": -1.11, "ωB97M-V": -1.22}, {"member": "2", "note": "Other bonds changed too, so its value isn't this step's. It counts from a form of the surface 0.51 eV below the prepared one."}, {"member": "3", "note": "Other bonds changed too, so its value isn't this step's. In its path's product the new halogen lies nearer to a second cation, Ti87."}], "agreement": {"margin": 0.03, "all methods but RPBE": {"on_each_member's_sign": {"agree": 2, "disagree": 0}, "on_each_pair's_order": {"agree": 1, "disagree": 0}}, "all methods": {"on_each_member's_sign": {"agree": 2, "disagree": 0}, "on_each_pair's_order": {"agree": 1, "disagree": 0}}, "HSE06-D3(BJ) against r²SCAN+rVV10": {"on_each_member's_sign": {"agree": 2, "disagree": 0}, "on_each_pair's_order": {"agree": 1, "disagree": 0}, "mean_difference": 0.075, "mean_absolute_difference_as_percent_of_the_mean_size": 4.5, "mean_absolute_difference_in_changes_between_members_as_percent_of_their_mean_size": 7.1}, "rev-vdW-DF2 against r²SCAN+rVV10": {"on_each_member's_sign": {"agree": 2, "disagree": 0}, "on_each_pair's_order": {"agree": 1, "disagree": 0}, "mean_difference": 0.17, "mean_absolute_difference_as_percent_of_the_mean_size": 10.2, "mean_absolute_difference_in_changes_between_members_as_percent_of_their_mean_size": 11.4}, "ωB97M-V against r²SCAN+rVV10": {"on_each_member's_sign": {"agree": 2, "disagree": 0}, "on_each_pair's_order": {"agree": 1, "disagree": 0}, "mean_difference": 0.025, "mean_absolute_difference_as_percent_of_the_mean_size": 4.5, "mean_absolute_difference_in_changes_between_members_as_percent_of_their_mean_size": 21.4}, "RPBE against r²SCAN+rVV10": {"on_each_member's_sign": {"agree": 2, "disagree": 0}, "on_each_pair's_order": {"agree": 1, "disagree": 0}, "mean_difference": 0.345, "mean_absolute_difference_as_percent_of_the_mean_size": 20.7, "mean_absolute_difference_in_changes_between_members_as_percent_of_their_mean_size": 38.6}}}, {"quantity": "the adsorption energy, in eV", "methods_and_checks": ["Plane-wave PAW DFT on slabs in the DFT code, with no zero-point terms. A learned potential proposed the structures, r²SCAN+rVV10 converged them, and any other method is a single point on those. This sort of step hasn't been checked against measurements. Where 17 saddles from the same search were set against experiments, mostly for small molecules on silicon and metals, r²SCAN+rVV10's energy from the gas was off by 0.38 eV on average (70% of their mean size), and too low in 16. RPBE has no dispersion term, so can put a state that dispersion binds, as it does a large adsorbed molecule, far too high. The methods' agreement is therefore also counted without it."], "members": [{"member": "1", "note": "Its own record lists a doubt. Its path also pulls a cation from its site.", "r²SCAN+rVV10": -1.03, "HSE06-D3(BJ)": -0.94, "rev-vdW-DF2": -0.88, "RPBE": -0.4, "ωB97M-V": -0.95}, {"member": "2", "note": "Its own record lists a doubt. It counts from a form of the surface 0.51 eV below the prepared one.", "HSE06-D3(BJ)": -0.46, "rev-vdW-DF2": -0.45, "RPBE": -0.17, "ωB97M-V": -0.46}, {"member": "3", "note": "Its own record lists a doubt. In its path's product the new halogen lies nearer to a second cation, Ti87.", "HSE06-D3(BJ)": -0.91, "rev-vdW-DF2": -0.87, "RPBE": -0.34, "ωB97M-V": -0.93}]}]}